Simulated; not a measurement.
{"formula": "C9H5N3", "space_group": "P2_1/c", "property": "point defect", "of": {"defect": "P on N's site", "site": ["N", "4e", 0.3819, 0.0381, 0.6582]}, "method": {"name": "DD-RSH-CAM supercell at one k-point, with the atoms held where r²SCAN+rVV10 left them after a search in PBEsol, and corrected for its size", "program": "VASP 6.6.1, with our DFT code for the band gap and the permittivities, and pydefect 0.10.1 for the correction"}, "notes": ["Charges from +2 to −2 were calculated, in a supercell of 204 atoms whose images lie 10.8 Å apart. There, at one mean-value k-point, away from Γ, VASP relaxed 17 defect structures with PBEsol, and then, with r²SCAN+rVV10, the best at each charge that the defect held. A relaxation stops, often at its first step in the second functional, once it is predicted to gain under 4 meV more in the first or 8 meV in the second, and that gain is counted. One that runs out of steps may have up to 50 meV left. The size correction (after Kumagai and Oba) uses a static permittivity of 2.7 to 4.3 by axis. Of three sites it is on the one that is lowest at a charge of 0, by 0.06 and 0.65 eV in PBEsol. Its other charges were started only there, and on another site its levels may differ.", "An electron that might trap itself beside it wasn't sought. Only the nearest neighbours are listed, so longer bonds may be left out.", "The remaining notes are on the crystal's structure and ground state.", "In a crystal of molecules, the gap in r²SCAN+rVV10 was typically 35 to 45% narrower than by G₀W₀ in our tests."], "caution": "Some of these results are doubtful; see the notes after them.", "structure": {"cell": {"a": 3.74, "b": 18.731, "c": 10.029, "beta": 92.03}, "sites": [["C", "4e", 0.0531, 0.1709, 0.4206], ["C", "4e", 0.1231, 0.1057, 0.4776], ["C", "4e", 0.1654, 0.2346, 0.4849], ["C", "4e", 0.3147, 0.1023, 0.6015], ["C", "4e", 0.3136, 0.6026, 0.6631], ["C", "4e", 0.3532, 0.233, 0.6048], ["C", "4e", 0.3509, 0.028, 0.1642], ["C", "4e", 0.4341, 0.167, 0.6653], ["C", "4e", 0.4354, 0.5389, 0.7265], ["H", "4e", 0.0303, 0.0564, 0.4315], ["H", "4e", 0.0947, 0.6743, 0.1741], ["H", "4e", 0.0989, 0.215, 0.9379], ["H", "4e", 0.1634, 0.6002, 0.5685], ["H", "4e", 0.4412, 0.2183, 0.1543], ["N", "4e", 0.2703, 0.0805, 0.1102], ["N", "4e", 0.3769, 0.6653, 0.7168], ["N", "4e", 0.3819, 0.0381, 0.6582]], "relaxed_in": "r²SCAN+rVV10", "starting_structure": "a measured one from the Crystallography Open Database"}, "values": {"host_band_gap_eV": 4.44, "stable_charges": [0], "transition_levels": []}, "ground_state": {"method": "r²SCAN+rVV10", "program": "our DFT code", "energy_above_hull_meV_per_atom": 285, "magnetic_order": "none"}, "notes_on_the_results": {"notes": ["VASP then ran DD-RSH-CAM on one of the defect's structures and on the perfect cell, with the atoms held. Those are the states that were stable in r²SCAN or might become so, and the hybrid hasn't tested any other charge. The valence-band top is the perfect cell's highest level, moved by r²SCAN's step from its k-point to the true top, and the gap of 4.4 eV is DD-RSH-CAM's by our DFT code. DD-RSH-CAM's share of exact exchange falls from 100% at short range to 32% at long range, which is the inverse of the crystal's electronic permittivity, and is half way between at 0.4 Å.", "The defect is neutral at every Fermi level, with no level found in the gap. No positive state was found to be stable in the gap. No negative state was found to be stable in the gap.", "Counting from the valence-band top, the study from r²SCAN+rVV10's energies, in HSE06's gap of 3.1 eV, has no level in the gap.", "At a charge of 0, it has 2 C at 1.73 Å, where N had 2 C at 1.32 to 1.35 Å, and lies 0.3 Å off the site.", "At a charge of 0, DD-RSH-CAM leaves a force of 1.2 eV/Å, net of any in the perfect cell, on an atom, so that state might gain up to some tenths of an eV by relaxing."], "on_the_method": {"known_error": "This sort of defect wasn't checked systematically, but donors' levels deeper than 0.1 eV were 0.4 eV from measured ones on average, and anion vacancies' 0.2 eV."}}, "run_times": {"this_property": ["Our DFT code, r²SCAN DFPT permittivity and Born charges with their ground state (68 atoms, 20 k-points, further k-points of its own for the field's response): 56 s on 16 vCPUs (Intel Xeon).", "Our DFT code, RPA@r²SCAN dielectric matrix at one q-point with its ground state (68 atoms, 3 k-points, 2,929 empty bands, 100 eV screening cutoff): 5.2 min on 16 vCPUs (Intel Xeon).", "Our DFT code, DD-RSH-CAM single point (68 atoms, 12 k-points): 4.1 min on 32 vCPUs (Intel Xeon).", "Our DFT code, DD-RSH-CAM's screened stand-in single point with band energies (68 atoms, 12 k-points, bands at 2 k-points): 4.2 min on 32 vCPUs (Intel Xeon).", "Our DFT code, r²SCAN single point, 2 runs (68 atoms): 14 s (16 k-points) and 38 s (54 k-points) on 16 vCPUs (Intel Xeon).", "Our DFT code, r²SCAN single point with band energies, 3 runs (68 atoms): from 13 s (28 k-points, bands at 4 k-points) to 19 s (16 k-points, bands at 12 k-points) on 16 vCPUs, summing to 49 s.", "Our DFT code, HSE06 single point with band energies (68 atoms, 12 k-points, bands at 2 k-points): 5.1 min on 32 vCPUs (Intel Xeon).", "Our DFT code, r²SCAN DFPT Γ-point phonons, permittivity and Born charges with their ground state (68 atoms, 20 k-points, further k-points of its own for the field's response): 2.5 min on 16 vCPUs (AMD EPYC).", "pydefect, finite-size charge corrections, 13 runs: 3 to 5 s each on 4 vCPUs, summing to 44 s.", "Its runs, timed or not, include those on the perfect crystal, and the semilocal search for the defect's structures."]}}